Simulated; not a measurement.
{"formula": "ScMgNi", "space_group": "I4mm", "property": "Bader charges", "method": {"name": "r²SCAN, with Bader's analysis of the density", "program": "our DFT code", "known_error": "In our tests on over 100 crystals, our DFT code's and VASP's mean charges of an element differed by 0.01 e in the median, and by about 0.3 e at most, in perchlorates, where our DFT code's match a calculation with all the electrons."}, "notes": ["A Bader charge is not an oxidation state: in a salt it's usually smaller, and in an alloy it also counts how the atoms share the space.", "Our own script averages the atoms' charges, and gives any maximum of the density on a bond between two like atoms of a non-metal or metalloid to those atoms.", "Electrons between the atoms, as in an electride, count as an atom's unless the density has a maximum there."], "values": {"mean_charges_e": {"Sc": 1.31, "Mg": 1.11, "Ni": -2.42}, "mean_basin_volumes_Å3": {"Sc": 13.2, "Mg": 10.5, "Ni": 29.9}}, "structure": {"cell": {"a": 3.149, "c": 10.82}, "sites": [["Sc", "2a", 0, 0, 0], ["Mg", "2a", 0, 0, 0.2744], ["Ni", "2a", 0, 0, 0.6298]], "relaxed_in": "r²SCAN", "starting_structure": "a calculated one from the Alexandria database"}, "ground_state": {"method": "r²SCAN", "program": "our DFT code", "energy_above_hull_meV_per_atom": 92, "magnetic_order": "none"}, "notes_on_the_results": {"notes": ["The remaining notes are on the crystal's structure and ground state.", "Another structure of this formula, one from Alexandria in space group Cmcm, lies 86 meV per atom below the crystal."]}, "run_times": {"this_property": ["Our DFT code, r²SCAN single point with Bader charges (3 atoms, 3,969 k-points): 13 s on 4 vCPUs (AMD EPYC)."]}}